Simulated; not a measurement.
{"series": "On MgF₂(110), BCl₃ hands one Cl after another to one Mg atom", "what_changes": "the number that the atom has already", "about": "These values are gathered from the members' own records, and the series may have further members that aren't given here. A pair of members is compared in the methods that have both. The methods disagree on it if two put it in opposite orders, each by more than any stated margin, and it's otherwise too close to tell if one is within that margin. Signs are counted likewise. A percentage is null where the mean size is within the margin. Agreement between methods doesn't show that they're right.", "quantities": [{"quantity": "the adsorption energy, in eV", "methods_and_checks": ["A model of a step in thermal atomic layer etching. Materials and reagents are varied systematically, so this pair needn't be a known or workable etch. A star marks what is bound to the surface. Each gas is the one written molecule, though some would condense or form dimers, as those of Al and Ga do strongly. Plane-wave PAW DFT on slabs in the DFT code, with no zero-point terms. A learned potential proposed the structures, r²SCAN+rVV10 converged them, and any other method is a single point on those. This sort missed our check against the temperatures at which chlorosilanes begin to exchange Cl for F on fluoride powders, which tests only an order. Over 14 cases, the path's highest point over the free reagent in r²SCAN+rVV10 put 16 of 22 like pairs (73%) in the measured order, where the mark was 75% and chance gives 50%. No other reagent or sort of surface was tested. Si(CH₃)₄, which doesn't react, lay above SiCl₄ on 5 of the 5 fluorides that have both values, where the mark was 5 of 6. No single step's measured barrier was found. RPBE has no dispersion term, so can put a state that dispersion binds, as it does a large adsorbed molecule, far too high. The methods' agreement is therefore also counted without it. A search with twice the effort and another seed led DFT to a highest saddle or a product over 0.1 eV lower in 8 of 28 repeated cases (by up to 1.19 eV), and to another sort of outcome in 3. On bare oxides alone, it found a lower one in 4 of 7. "], "members": [{"member": "0", "note": "F* + BCl₃ → Cl* + BFCl₂. The gas is bound as an adduct, by its B to the surface's F. Once the gas had left, the ligand moved to another atom. Its own record lists a doubt.", "r²SCAN+rVV10": -0.84, "HSE06-D3(BJ)": -0.88, "rev-vdW-DF2": -0.6, "RPBE": 0.25, "ωB97M-V": -0.85}, {"member": "1", "note": "F* + BCl₃ → Cl* + BFCl₂. The gas is bound as an adduct, by its B to the surface's F. Its starting surface may be metastable. Its own record lists a doubt.", "r²SCAN+rVV10": -1.1, "HSE06-D3(BJ)": -1.1, "rev-vdW-DF2": -0.78, "RPBE": 0.21, "ωB97M-V": -1.09}], "agreement": {"margin": 0.03, "all methods but RPBE": {"on_each_member's_sign": {"agree": 2, "disagree": 0}, "on_each_pair's_order": {"agree": 1, "disagree": 0}}, "all methods": {"on_each_member's_sign": {"agree": 0, "disagree": 2}, "on_each_pair's_order": {"agree": 1, "disagree": 0}}, "HSE06-D3(BJ) against r²SCAN+rVV10": {"on_each_member's_sign": {"agree": 2, "disagree": 0}, "on_each_pair's_order": {"agree": 1, "disagree": 0}, "mean_difference": -0.02, "mean_absolute_difference_as_percent_of_the_mean_size": 2.1, "mean_absolute_difference_in_changes_between_members_as_percent_of_their_mean_size": 15.4}, "rev-vdW-DF2 against r²SCAN+rVV10": {"on_each_member's_sign": {"agree": 2, "disagree": 0}, "on_each_pair's_order": {"agree": 1, "disagree": 0}, "mean_difference": 0.28, "mean_absolute_difference_as_percent_of_the_mean_size": 28.9, "mean_absolute_difference_in_changes_between_members_as_percent_of_their_mean_size": 30.8}, "ωB97M-V against r²SCAN+rVV10": {"on_each_member's_sign": {"agree": 2, "disagree": 0}, "on_each_pair's_order": {"agree": 1, "disagree": 0}, "mean_difference": 0.0, "mean_absolute_difference_as_percent_of_the_mean_size": 1.0, "mean_absolute_difference_in_changes_between_members_as_percent_of_their_mean_size": 7.7}, "RPBE against r²SCAN+rVV10": {"on_each_member's_sign": {"agree": 0, "disagree": 2}, "on_each_pair's_order": {"agree": 1, "disagree": 0}, "mean_difference": 1.2, "mean_absolute_difference_as_percent_of_the_mean_size": 123.7, "mean_absolute_difference_in_changes_between_members_as_percent_of_their_mean_size": 84.6}}}]}